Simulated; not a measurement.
{"formula": "SnTe5", "space_group": "P2/m", "property": "relaxed structure and formation energy", "method": {"name": "r²SCAN+rVV10", "program": "dft", "known_error": "On compounds with a large volume per atom in our tests, it missed measured formation enthalpies by 0.06 eV per atom and volumes by 1.7% on average. Its competing phases and elements may have used one too. Put on one zero, their energies agreed within 0.13 meV per atom in nine of ten, but about one magnetic run in fifty ended in another state."}, "notes": ["A learned potential took the relaxation's first steps, and DFT finished it. No distortion of lower symmetry was looked for, except any that an order of spins or orbitals brings, so the crystal may be unstable against one.", "The values with spin–orbit coupling rest on a further run, with no atom moved. All the others leave it out.", "The hull is built from a list of measured and predicted phases of these elements, in the same method. Most of those were relaxed by a learned potential and then loosely by DFT, which in a few left the potential's cell as it was.", "The states at the Fermi level are averaged over about 0.1 eV.", "A label such as Te1 counts that element's sites, in the structure's order.", "The formation energy is relative to grey Sn and trigonal Te.", "Our list of phases has no other structure of this formula, so none was compared."], "structure": {"cell": {"a": 5.629, "b": 4.244, "c": 8.106, "beta": 94.69}, "sites": [["Sn", "1a", 0, 0, 0], ["Te", "1f", 0, 0.5, 0.5], ["Te", "2m", 0.2882, 0, 0.3359], ["Te", "2n", 0.3327, 0.5, 0.8623]], "relaxed_in": "r²SCAN+rVV10", "before_relaxation": {"source": "a calculated one from the Alexandria database", "space_group": "P2/m", "cell": {"a": 5.626, "b": 4.353, "c": 8.106, "beta": 93.67}, "sites": [["Sn", "1a", 0, 0, 0], ["Te", "1f", 0, 0.5, 0.5], ["Te", "2m", 0.2942, 0, 0.337], ["Te", "2n", 0.3377, 0.5, 0.8582]]}}, "values": {"formation_energy_eV_per_atom": -0.055, "energy_above_hull_meV_per_atom": 42, "cohesive_energy_eV_per_atom": 2.72, "band_gap_eV": 0.0, "states_at_fermi_level_per_eV_per_atom": 0.4, "unenhanced_sommerfeld_coefficient_mJ_per_K2_per_mol_of_atoms": 0.95, "density_g_per_cm3": 6.51, "volume_Å3_per_atom": 32.17, "magnetic_order": "none", "formation_energy_with_spin_orbit_eV_per_atom": -0.054, "band_gap_with_spin_orbit_eV": 0.0, "states_at_fermi_level_with_spin_orbit_per_eV_per_atom": 0.41, "dimensions_of_bonding": 3, "is_polar": false, "nearest_neighbours_Å": {"Te–Te": 2.8, "Sn–Te": 3.05}, "neighbours": {"Sn": "6 Te (2 at 3.05 and 4 at 3.10 Å) [SnTe₆ octahedron, angles 86 to 94°]", "Te1": "6 Te (4 at 3.04 and 2 at 3.35 Å)", "Te2": "5 Te (2 at 3.04, 1 at 3.42 and 2 at 3.49 Å) and 1 Sn at 3.05 Å", "Te3": "4 Te (1 at 2.80, 1 at 3.35 and 2 at 3.49 Å) and 2 Sn at 3.10 Å"}, "lowest_mixture_of_other_formulas": [{"formula": "Te", "share_of_atoms": 0.611}, {"formula": "Sn3Te4", "space_group": "R-3m", "share_of_atoms": 0.389, "formation_energy_eV_per_atom": -0.252, "structure_is_from": "Alexandria"}], "energy_above_that_mixture_meV_per_atom": 42}, "notes_on_the_results": {"notes": ["The relaxed crystal is itself among the listed phases, one from Alexandria.", "No moments survive from a start with parallel spins."]}, "run_times": {"relaxation_and_ground_state": ["The learned potential PET-MAD, first guess at the structure, which DFT may not use (6 atoms): 13 s on 4 vCPUs (Intel Xeon).", "r²SCAN+rVV10 single point, 2 runs (6 atoms): 8 s (48 k-points, spin-polarised) and 9 s (180 k-points, light settings) on 4 vCPUs (AMD EPYC).", "r²SCAN+rVV10 single point, 2 runs (6 atoms): 7 s (432 k-points) and 7 s (180 k-points, spin-polarised, light settings) on 16 vCPUs (AMD EPYC).", "r²SCAN+rVV10 relaxation (6 atoms, 200 k-points, 7 steps): 11 s on 16 vCPUs (AMD EPYC).", "r²SCAN+rVV10 single point with band energies (6 atoms, 240 k-points, bands at 324 k-points): 7 s on 16 vCPUs (AMD EPYC).", "r²SCAN+rVV10 single point with density of states (6 atoms, 96 k-points, 768-point k-mesh for the density of states): 6 s on 16 vCPUs (AMD EPYC).", "r²SCAN+rVV10+SOC single point with density of states (6 atoms, 96 k-points, 768-point k-mesh for the density of states): 24 s on 16 vCPUs (AMD EPYC).", "Together these used 19 vCPU-minutes."]}}